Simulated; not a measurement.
{"formula": "La2Co3RuAs4", "space_group": "P-4m2", "property": "Mössbauer parameters", "of": {"nucleus": "99Ru"}, "method": {"name": "r²SCAN", "program": "dft", "known_error": "In our tests its isomer shifts missed 11 measured ones by 0.06 mm/s on average, of a range of 1.9."}, "notes": ["The parameters are for atoms at rest. Velocities are for the γ ray of 89.4 keV. The coupling is eQVzz, for the excited level's tabulated quadrupole moment Q of +231 mb (Stone, IAEA, INDC(NDS)-0833, 2021).", "The hyperfine field rests on the calculated magnetic order, leaves out its orbital and dipolar parts, which can be as large, and isn't given as a value. In our tests on two oxides, with parallel spins, it was 0.9 and 2.9 times the measured one.", "The isomer shift is against Ru metal, from the density at the nucleus by a straight line that is fitted to the measured shifts of 11 sites. Four of those are complex ions, which we calculated in salts of our own choice. We haven't compared this nucleus's calculated couplings with measured ones.", "The gradients are those of the magnetic state, whose order, uneven filling of the orbitals or slight distortion can give a site a gradient or an asymmetry that the structure's symmetry forbids.", "The remaining notes are on the crystal's structure and ground state.", "r²SCAN puts the magnetic metals Cr, Fe and Co too low in energy beside many of their compounds, so one that has been made can seem unstable, most of all where that element is among its competing phases.", "r²SCAN can give a metal moments that are too large, or that the real one lacks, and can choose the wrong order."], "structure": {"cell": {"a": 4.212, "c": 9.582}, "sites": [["La", "2g", 0, 0.5, 0.2587], ["Co", "1a", 0, 0, 0], ["Co", "2g", 0, 0.5, 0.6099], ["Ru", "1b", 0.5, 0.5, 0], ["As", "1c", 0.5, 0.5, 0.5], ["As", "1d", 0, 0, 0.5], ["As", "2g", 0, 0.5, 0.8627]], "relaxed_in": "r²SCAN", "starting_structure": "a calculated one from the Alexandria database"}, "values": {"sites": {"Ru": {"isomer_shift_mm_per_s": -0.52, "quadrupole_coupling_mm_per_s": -0.21, "Vzz_1e21_V_per_m2": -2.65, "asymmetry": 0.03, "Vzz_axis": "along c", "contact_hyperfine_field_T": null}}}, "ground_state": {"method": "r²SCAN", "program": "dft", "energy_above_hull_meV_per_atom": 116, "magnetic_order": "antiferromagnetic"}, "notes_on_the_results": {"notes": ["At Ru the calculation gives a contact hyperfine field of zero.", "By Löwdin's projections, Ru's d orbitals hold 7.51 electrons, and dxy + dx²−y² − (dxz + dyz)/2 − dz² is −0.18, with z along the axis of Vzz. These counts move charge from anions to cations, so they compare only between sites with like neighbours, and to about 0.03 electron. A positive imbalance makes Vzz more positive, but uneven p orbitals, which aren't counted, often outweigh it."]}, "run_times": {"this_property": ["r²SCAN single point with electric field gradients, 2 runs (20 atoms, spin-polarised): 2.3 min (280 k-points) and 3.0 min (550 k-points) on 16 vCPUs (AMD EPYC).", "r²SCAN single point (20 atoms, 288 k-points, spin-polarised): 2.4 min on 16 vCPUs (AMD EPYC).", "Together these used 2.0 vCPU-hours."]}}